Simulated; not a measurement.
{"formula": "Ce4SiBr6", "space_group": "Pbam", "property": "magnetic ground state among collinear orders", "method": {"name": "r²SCAN+U (U = 1 eV on Ce)", "program": "dft", "known_error": "On oxides and halides of Ce and uranium we have tested it on only two measured magnets, which are too few to give its error."}, "notes": ["The moments are spins alone, and a site's is that within a sphere whose radius is about 0.4 of its atom's shortest bond.", "A label such as Ce1 counts that element's sites, in the structure's order."], "caution": "Some of these results are doubtful; see the notes after them.", "structure": {"cell": {"a": 13.811, "b": 14.631, "c": 4.298}, "sites": [["Ce", "4g", 0.1195, 0.1614, 0], ["Ce", "4h", 0.1198, 0.9207, 0.5], ["Si", "2a", 0, 0, 0], ["Br", "4g", 0.2457, 0.3359, 0], ["Br", "4h", -0.0014, 0.7449, 0.5], ["Br", "4h", 0.2468, 0.5889, 0.5]], "relaxed_in": "r²SCAN+U (U = 1 eV on Ce)", "starting_structure": "a guess, made by putting other elements into another crystal's structure, and relaxing or resizing it with learned potentials"}, "values": {"magnetic_order": "antiferromagnetic", "kind_of_order_is_decided_in_this_method": true, "net_moment_μB_per_formula_unit": 0.0, "site_moments_μB": {"Ce1": [1.1, -1.1], "Ce2": [1.06, -1.06], "Si": [0.03, -0.03]}, "list_of_orders": [{"order": "spins opposed in all of the Ce2–Ce2 pairs at 4.04 Å, half of the Ce1–Ce2 pairs at 4.13 Å, half at 5.65 Å and all of the Ce1–Ce1 pairs at 7.37 Å", "energy_meV_per_magnetic_atom": -5.4}, {"order": "the ground state's order (spins opposed in all of the Ce2–Ce2 pairs at 4.04 Å, half of the Ce1–Ce2 pairs at 4.13 Å, half at 5.65 Å and none of the Ce1–Ce1 pairs at 7.37 Å)", "energy_meV_per_magnetic_atom": -5.3}, {"order": "spins opposed in all of the Ce2–Ce2 pairs at 4.04 Å, half of the Ce1–Ce2 pairs at 4.13 Å, half at 5.65 Å and half of the Ce1–Ce1 pairs at 7.37 Å", "energy_meV_per_magnetic_atom": -5.3}, {"order": "parallel spins", "energy_meV_per_magnetic_atom": 0}]}, "ground_state": {"method": "r²SCAN+U", "program": "dft", "energy_above_hull_meV_per_atom": 0}, "notes_on_the_results": {"notes": ["By their coarse meshes of k-points, the list's energies can be several meV off.", "Spins are opposed in all of the Ce2–Ce2 pairs at 4.04 Å and in half of the Ce1–Ce2 pairs at 4.12 Å.", "This is the lowest state found from 52 collinear starts. The list's distances and energies, per Ce, are from rougher runs with fewer k-points, on the structure relaxed from parallel spins. With the two compared states relaxed and with the full k-points, this state lies 6.4 meV per Ce below parallel spins. The list leaves out further states, from −0.4 up.", "In its magnetic order, a distortion shifts atoms by up to 0.02 Å, which is averaged out in the structure that is given.", "The electrons with a U may settle in several states, and this is the lowest that a search found in this cell. The moment on Ce is the spin alone, without the orbital moment, which opposes the spin and is usually larger. A run that starts from free atoms' orbitals, with high parallel spins, ends instead in another metallic state. That lies 48 meV per atom above the lowest state that a search of the orbitals finds, with both on a starting guess that a learned potential had relaxed and DFT hadn't.", "The crystal comes out as a metal with its U, which suits insulators: a U favours moments, and an order of charges or orbitals that would open a gap can be missed."]}}